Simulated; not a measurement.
{"formula": "C32H20Co2N2O8", "space_group": "C2/m", "property": "band gap", "method": {"name": "HSE06, without phonons or spin–orbit coupling, but for the values that name the coupling", "program": "dft", "known_error": "In our tests on eight compounds of Cr, Fe, Co or Ni without moments, HSE06's gap was always wider than the measured one, by 0.5 to 2.3 eV, about as much as it lay above plain r²SCAN's."}, "notes": ["If this gap lies between the filled and the empty d levels of Co, HSE06 may overstate it, since in pyrite it sets such levels over 1 eV farther apart than GW does (Zhang and Jiang, 2021, Front. Chem. 9, 747972).", "Coordinates of k are in the reciprocal axes of the conventional cell."], "values": {"band_gap_eV": 2.83, "gap_type": "indirect, but nearly direct", "valence_top_at": "zone-boundary point k = (0.5, 0.5, −0.5)", "conduction_bottom_at": "Γ", "least_direct_gap_eV": 2.85, "least_direct_gap_at": "Γ", "band_gap_with_spin_orbit_eV": 2.79}, "structure": {"cell": {"a": 7.279, "b": 20.285, "c": 9.33, "beta": 112.45}, "sites": [["N", "4i", 0.1409, 0, 0.1533], ["H", "4i", 0.0996, 0, 0.7807], ["H", "4i", 0.3517, 0, 0.0555], ["H", "8j", 0.0429, 0.231, 0.1172], ["H", "8j", 0.0625, 0.3943, 0.1081], ["H", "8j", 0.1859, 0.2223, 0.3989], ["H", "8j", 0.2284, 0.3297, 0.9641], ["Co", "4i", 0.3684, 0, 0.3831], ["C", "4i", 0.0546, 0, 0.8789], ["C", "4i", 0.1936, 0, 0.0305], ["C", "8j", 0.0333, 0.2016, 0.8257], ["C", "8j", 0.0448, 0.1606, 0.5855], ["C", "8j", 0.0472, 0.1974, 0.3345], ["C", "8j", 0.1727, 0.4163, 0.4019], ["C", "8j", 0.1981, 0.3675, 0.1688], ["C", "8j", 0.2089, 0.1685, 0.9102], ["C", "8j", 0.223, 0.128, 0.6698], ["O", "8j", 0.0007, 0.4347, 0.6863], ["O", "8j", 0.2397, 0.0649, 0.4592]], "relaxed_in": "r²SCAN+rVV10", "starting_structure": "a measured one from the Crystallography Open Database"}, "ground_state": {"method": "r²SCAN+rVV10", "program": "dft", "energy_above_hull_meV_per_atom": 205, "band_gap_eV": 1.58, "magnetic_order": "none"}, "notes_on_the_results": {"notes": ["The gap with spin–orbit coupling is HSE06's, less the 0.04 eV that the coupling takes from the gap in r²SCAN on this structure.", "The remaining notes are on the crystal's structure and ground state.", "Its volume ends 7% smaller than in the measured structure from which it began. The calculation leaves out thermal and zero-point expansion.", "The crystal's relaxation began in space group P-1 with 64 atoms in the primitive cell, and ended within 0.03 Å of the higher symmetry of space group C2/m."]}, "run_times": {"this_property": ["HSE06 single point with band energies (64 atoms, 18 k-points, bands at 7 k-points): 52 s on 32 vCPUs (Intel Xeon).", "r²SCAN single point, 2 runs (64 atoms): 9 s (18 k-points) and 26 s (75 k-points) on 16 vCPUs (AMD EPYC).", "r²SCAN single point with band energies, 2 runs (64 atoms, 18 k-points): 19 s (bands at 44 k-points) and 33 s (bands at 76 k-points) on 16 vCPUs (AMD EPYC).", "r²SCAN+SOC single point with band energies (64 atoms, 18 k-points, with a search for the band edges over many further k-points): 38 s on 16 vCPUs (AMD EPYC).", "Together these used 61 vCPU-minutes.", "Of these, the runs added for a study of the band edges with spin–orbit coupling (methods run: r²SCAN, r²SCAN+SOC) used 33 vCPU-minutes.", "A calculation may also rest on runs that weren't added for it."]}}